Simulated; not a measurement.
{"formula": "BaTiO3", "space_group": "Pm-3m", "property": "the elastic constants, and the bulk, shear and Young's moduli", "method": {"name": "small strains, starting from the crystal as relaxed in revTPSS", "program": "VASP 6.6.1", "run_in": "revTPSS", "as_run": ["VASP strained the relaxed crystal, in revTPSS."], "in_general": "The cell is strained slightly along each independent direction, its atoms are relaxed, and the elastic constants are read from the stresses, in the ground state's own method and magnetic order. The moduli are Hill's means for a dense polycrystal at 0 K. They say how a perfect crystal gives at first, and nothing of when it yields or breaks. Our DFT code, VASP or ABINIT gives the forces and stresses, and our own scripts fit the constants to them. Outside our DFT code they also relax the atoms, and they correct VASP's stress for its cutoff."}, "notes": ["VASP strained the relaxed crystal, in revTPSS."], "values": {"bulk_modulus_in_GPa": 175, "shear_modulus_in_GPa": 117, "Young's_modulus_in_GPa": 286}, "structure": {"cell": {"a": 3.996}, "sites": [["Ba", "1a", 0, 0, 0], ["Ti", "1b", 0.5, 0.5, 0.5], ["O", "3c", 0, 0.5, 0.5]], "relaxed_in": "revTPSS", "starting_structure": "a calculated one from the Materials Project"}, "notes_on_the_results": {"notes": ["Elastic constants in GPa (atoms relaxed under strains of about 1%): C₁₁ = 312, C₁₂ = 107, C₄₄ = 127.", "A polycrystal, by Hill's mean: bulk modulus 175 GPa, shear modulus 117 GPa, Young's modulus 286 GPa, Poisson's ratio 0.23."]}, "run_times": {"this_calculation": ["The learned potential PET-OMat, finite-difference Hessian to precondition DFT's relaxation, 2 runs (5 atoms): 1 s each on 4 vCPUs (AMD EPYC).", "VASP, revTPSS relaxation in a fixed cell for the elastic constants, 2 runs (5 atoms, 250 k-points, 1 step): 58 to 62 s each on 4 vCPUs (AMD EPYC).", "Together these used 8.1 vCPU-minutes."]}}